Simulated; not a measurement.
{"formula": "KNa2AsO4", "space_group": "Pmn2_1", "property": "effective masses", "method": {"name": "r²SCAN without spin–orbit coupling or phonons, as the bare bands' conductivity masses, averaged over each edge's carriers at 300 K", "program": "The DFT code and BoltzTraP2 26.3.1", "known_error": "We have no test on bands as narrow as its holes', whose masses depend strongly on the functional, and whose real carriers often hop as small polarons, while in our tests the electrons' masses of 12 semiconductors were 8% off HSE06's."}, "notes": ["A carrier's mass is the harmonic mean over directions.", "The distance to the next band is the least at one k-point, among the states within 0.1 eV of the edge.", "Coordinates of k are in the reciprocal axes of the conventional cell.", "The remaining notes are on the crystal's structure and ground state.", "The gap in r²SCAN is typically 20 to 30% too narrow, by our tests."], "values": {"electron_mass_mₑ": 0.48, "electron_masses_by_direction_mₑ": {"along b": 0.47, "along c": 0.48, "along a": 0.48}, "electron_density_of_states_mass_mₑ": 0.47, "effective_density_of_conduction_states_at_300_K_per_cm3": 8.1e+18, "conduction_bottom_at": "Γ", "distance_to_the_next_conduction_band_eV": 2.01, "hole_mass_mₑ": 12, "hole_masses_by_direction_mₑ": {"along a": 8.9, "along c": 14, "along b": 15}, "hole_density_of_states_mass_mₑ": 15, "effective_density_of_valence_states_at_300_K_per_cm3": 1.5e+21, "valence_top_at": "zone-boundary point k = (0, 0.5, 0)", "distance_to_the_next_valence_band_eV": 0.0}, "structure": {"cell": {"a": 8.109, "b": 5.521, "c": 5.508}, "sites": [["K", "2a", 0, 0.2409, 0], ["Na", "4b", 0.2486, 0.2956, 0.4892], ["As", "2a", 0, 0.8018, 0.4702], ["O", "2a", 0, 0.1062, 0.5166], ["O", "2a", 0, 0.749, 0.1661], ["O", "4b", 0.174, 0.6827, 0.5918]], "relaxed_in": "r²SCAN", "starting_structure": "a calculated one from the Alexandria database"}, "ground_state": {"method": "r²SCAN", "program": "dft", "energy_above_hull_meV_per_atom": 9, "magnetic_order": "none"}, "notes_on_the_results": {"notes": ["The remaining notes are on the crystal's structure and ground state.", "The crystal lies 9 meV per atom above another structure of this formula, one from OQMD in space group I-42m."]}, "run_times": {"this_property": ["r²SCAN single point with band energies, 2 runs (16 atoms, 36 k-points): 27 s (bands at 21 k-points) and 28 s (bands at 50 k-points) on 4 vCPUs (Intel Xeon).", "r²SCAN single point with band energies, 4 runs (16 atoms, 36 k-points): from 14 s to 24 s (both of those: bands at 320 k-points) on 16 vCPUs, summing to 74 s.", "BoltzTraP2, band interpolation and Boltzmann transport (16 atoms, 7 bands, 442 irreducible k-points): 11 s on 4 vCPUs (AMD EPYC).", "Together these used 24 vCPU-minutes."]}}